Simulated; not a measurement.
{"formula": "C16H15N3O3S", "space_group": "P-1", "property": "band gap", "method": {"name": "HSE06, without phonons or spin–orbit coupling, but for the values that name the coupling", "program": "dft", "known_error": ""}, "notes": ["Coordinates of k are in the reciprocal axes of the conventional cell."], "structure": {"cell": {"a": 8.079, "b": 9.411, "c": 10.744, "alpha": 97.52, "beta": 105.81, "gamma": 111.82}, "sites": [["C", "2i", 0.0146, 0.3619, 0.3974], ["C", "2i", 0.0209, 0.6088, 0.1441], ["C", "2i", 0.05, 0.1223, 0.1307], ["C", "2i", 0.048, 0.5706, 0.7125], ["C", "2i", 0.0578, 0.0442, 0.7281], ["C", "2i", 0.0816, 0.5433, 0.246], ["C", "2i", 0.0969, 0.9716, 0.8298], ["C", "2i", 0.1301, 0.9793, 0.3356], ["C", "2i", 0.1762, 0.9069, 0.4431], ["C", "2i", 0.1723, 0.4384, 0.9197], ["C", "2i", 0.2343, 0.1417, 0.1917], ["C", "2i", 0.2239, 0.4107, 0.4667], ["C", "2i", 0.2421, 0.6171, 0.7801], ["C", "2i", 0.2762, 0.0719, 0.2951], ["C", "2i", 0.3032, 0.5515, 0.8813], ["C", "2i", 0.4214, 0.0697, 0.8509], ["H", "2i", 0.0148, 0.1777, 0.0514], ["H", "2i", 0.1255, 0.6983, 0.1171], ["H", "2i", 0.1673, 0.1161, 0.6941], ["H", "2i", 0.2209, 0.3891, 1.0003], ["H", "2i", 0.2502, 0.3974, 0.5684], ["H", "2i", 0.2715, 0.3337, 0.4153], ["H", "2i", 0.326, 0.9477, 0.5027], ["H", "2i", 0.3094, 0.654, 0.5268], ["H", "2i", 0.3458, 0.2141, 0.1595], ["H", "2i", 0.344, 0.7068, 0.7517], ["H", "2i", 0.4202, 0.0875, 0.3446], ["H", "2i", 0.3883, 0.0144, 0.7462], ["H", "2i", 0.4542, 0.5885, 0.9303], ["H", "2i", 0.4424, 0.1929, 0.8609], ["H", "2i", 0.4509, 0.9347, 0.0861], ["O", "2i", 0.2723, 0.9843, 0.8964], ["O", "2i", 0.3942, 0.5131, 0.2583], ["O", "2i", 0.4208, 0.7798, 0.3484], ["N", "2i", 0.045, 0.7966, 0.4664], ["N", "2i", 0.1159, 0.7378, 0.5688], ["N", "2i", 0.3421, 0.5757, 0.4736], ["S", "2i", 0.3289, 0.6107, 0.3274]], "relaxed_in": "r²SCAN+rVV10", "starting_structure": "a measured one from the Crystallography Open Database"}, "values": {"band_gap_eV": 2.71, "gap_type": "indirect", "valence_top_at": "zone-boundary point k = (−0.5, 0.5, 0.5)", "conduction_bottom_at": "zone-boundary point k = (0.5, −0.5, 0)", "least_direct_gap_eV": 2.84, "least_direct_gap_at": "zone-boundary point k = (−0.5, 0.5, 0.5)", "band_gap_with_spin_orbit_eV": 2.71}, "ground_state": {"method": "r²SCAN+rVV10", "program": "dft", "energy_above_hull_meV_per_atom": 281, "band_gap_eV": 2.04, "magnetic_order": "none"}, "notes_on_the_results": {"notes": ["Spin–orbit coupling doesn't change the gap in r²SCAN on this structure, and so is taken not to change HSE06's.", "The remaining notes are on the crystal's structure and ground state.", "Its volume ends 7% smaller than in the measured structure from which it began. The calculation leaves out thermal and zero-point expansion."]}, "run_times": {"this_property": ["HSE06 single point with band energies (76 atoms, 18 k-points, bands at 6 k-points): 50 s on 32 vCPUs (Intel Xeon).", "r²SCAN single point, 2 runs (76 atoms): 7 s (18 k-points) and 21 s (60 k-points) on 16 vCPUs (AMD EPYC).", "r²SCAN single point with band energies, 3 runs (76 atoms, 18 k-points): from 17 s (bands at 46 k-points) to 54 s (bands at 70 k-points) on 16 vCPUs, summing to 92 s.", "r²SCAN+SOC single point with band energies (76 atoms, 18 k-points, with a search for the band edges over many further k-points): 26 s on 16 vCPUs (AMD EPYC).", "Together these used 66 vCPU-minutes.", "Of these, the runs added for a study of the band edges with spin–orbit coupling (methods run: r²SCAN, r²SCAN+SOC) used 39 vCPU-minutes.", "A calculation may also rest on runs that weren't added for it."]}}